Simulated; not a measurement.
{"formula": "PdAu3Zn2", "space_group": "C2/m", "property": "Bader charges", "method": {"name": "r²SCAN, with Bader's analysis of the density", "program": "our DFT code", "known_error": "In our tests on over 100 crystals, our DFT code's and VASP's mean charges of an element differed by 0.01 e in the median, and by about 0.3 e at most, in perchlorates, where our DFT code's match a calculation with all the electrons."}, "notes": ["Sites are numbered by element in the order of the structure's list, and are given only where an element's atoms differ by 0.05 e or more.", "A Bader charge is not an oxidation state: in a salt it's usually smaller, and in an alloy it also counts how the atoms share the space.", "Our own script averages the atoms' charges, and gives any maximum of the density on a bond between two like atoms of a non-metal or metalloid to those atoms.", "Electrons between the atoms, as in an electride, count as an atom's unless the density has a maximum there.", "The values leave out spin–orbit coupling."], "values": {"mean_charges_e": {"Pd": -0.2, "Au": -0.34, "Zn": 0.62}, "charges_of_unlike_sites_e": {"Au1": -0.33, "Au2": -0.29, "Au3": -0.41}, "mean_basin_volumes_Å3": {"Pd": 17.3, "Au": 19.6, "Zn": 11.3}}, "structure": {"cell": {"a": 14.513, "b": 4.096, "c": 6.636, "beta": 90.95}, "sites": [["Pd", "4i", 0.1521, 0, 0.2877], ["Au", "4i", 0.0644, 0, 0.8466], ["Au", "4i", 0.3153, 0, 0.013], ["Au", "4i", 0.3821, 0, 0.428], ["Zn", "4i", 0.2299, 0, 0.6581], ["Zn", "4i", 0.4592, 0, 0.7838]], "relaxed_in": "r²SCAN", "starting_structure": "a calculated one from the Alexandria database"}, "ground_state": {"method": "r²SCAN", "program": "our DFT code", "energy_above_hull_meV_per_atom": 60, "magnetic_order": "none"}, "run_times": {"this_property": ["Our DFT code, r²SCAN single point with Bader charges (12 atoms, 480 k-points): 32 s on 16 vCPUs (Intel Xeon)."]}}